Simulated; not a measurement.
{"material": "amorphous Y₃₆Si₃₄Al₃₀ oxide", "family": "silicate, aluminate and oxynitride glasses", "design": {"Al": 30, "Mg": 0, "Sr": 0, "La": 0, "Y": 36, "Sc": 0, "Ta": 0, "Ti": 0, "nitrogen": 0}, "nominal_atomic_percent": {"Y": 13.48, "Si": 12.73, "Al": 11.24, "O": 62.55}, "method": "A learned potential (a NEP fitted to r²SCAN) cooled 16 melts of about 400 atoms from 3612 K at 7 K/ps in LAMMPS. Anions were kept from pairing in the melts, and any percentage of N in the name is of the anions. The densities and neighbours are the potential's, at 300 K, over the 16 that stayed amorphous. The mean coordination counts the anions around a cation, which lie within 2.4 Å of Al, 2.1 Å of Si and 3 Å of Y. The neighbours are counted in the same way. The rest are means over small cells, which the potential quenched faster. r²SCAN in the DFT code relaxed the atoms without spin, in a cell whose volume the potential had set, and HSE06 was run on the result. A gap lies between a cell's highest filled and lowest empty levels at Γ, so tail and defect states count. The formation energy is from the elements' crystals and O₂ and N₂ molecules, with no correction. The quench is many orders of magnitude faster than any real melt's, and the glass has no hydrogen or pores, so a deposited film may be denser or lighter. This composition may crystallise or unmix when it is really melted.", "check_against_measurements": {"summary": "This method's density was compared with 56 measurements on bulk silicate, aluminate and oxynitride glasses, of which 23 were new after the potential's last refit. It was 4% low on average and 11% low at worst, in the only glass with Ta, and a change between two glasses was off by 3.7% (root mean square). Only one glass had Ti, and every one with nitrogen also had Mg, Sr, Sc, Y or La. The number density is the same quantity over the known mean mass, so it has the same errors. No deposited film was compared, and nor was any gap, formation energy or coordination number.", "properties": {"density": {"bar": "met", "least_change_taken_as_resolved": "8%"}, "number density": {"bar": "met", "least_change_taken_as_resolved": "8%"}}}, "density_g_per_cm3": {"mean": 3.615, "standard_error": 0.013}, "atoms_per_nm3": {"mean": 76.114, "standard_error": 0.263}, "mean_coordination": {"mean": 5.025, "standard_error": 0.013}, "formation_energy_ev_per_atom": {"mean": -3.311, "standard_error": 0.006}, "r2scan_gap_ev": {"mean": 4.515, "standard_error": 0.08}, "hse06_gap_ev": {"mean": 5.576, "standard_error": 0.088}, "each_glass_density_g_per_cm3": [3.616, 3.671, 3.572, 3.62, 3.672, 3.631, 3.662, 3.727, 3.61, 3.627, 3.549, 3.556, 3.597, 3.528, 3.589, 3.611], "neighbours": {"Al": {"O": {"number": 4.267, "distance_angstrom": 1.801}}, "Si": {"O": {"number": 4.005, "distance_angstrom": 1.636}}, "Y": {"O": {"number": 6.622, "distance_angstrom": 2.374}}}, "small_cells": {"asked": 6, "relaxed": 6, "with_hse06": 6, "whose_relaxation_ended_early": 0, "with_crystalline_order": 0}, "run_times": ["a learned potential's quench at 7 K/ps in LAMMPS, 4 melts to a run, 4 runs (398 to 403 atoms): 4,131 to 4,655 s each on 4 vCPUs (AMD EPYC).", "a learned potential's quench of 6 small cells in LAMMPS (80 atoms): 230 s on 4 vCPUs (AMD EPYC).", "r²SCAN relaxation, 6 runs (80 to 83 atoms): 24 to 59 s each on 16 vCPUs (AMD EPYC, Intel Xeon).", "r²SCAN single point, 6 runs (80 to 83 atoms): 7 to 15 s each on 16 vCPUs (AMD EPYC, Intel Xeon).", "HSE06 single point, 6 runs (80 to 83 atoms): 12 to 36 s each on 16 vCPUs (AMD EPYC, Intel Xeon)."]}